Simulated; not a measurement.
{"formula": "Na2NpBr6", "space_group": "P4_2/mnm", "property": "relaxed structure and formation energy", "method": {"name": "r²SCAN+rVV10", "program": "dft", "known_error": "On compounds of Pa to Cm in our tests, with or without rVV10, it missed over 50 measured formation enthalpies by 0.07 to 0.08 eV per atom and 147 volumes by 2.2% on average."}, "notes": ["A learned potential took the relaxation's first steps, and DFT finished it. No distortion of lower symmetry was looked for, except any that an order of spins or orbitals brings, so the crystal may be unstable against one.", "The values with spin–orbit coupling rest on a further run, with no atom moved and the spins started along c. All the others leave it out. With Pa to Cm we haven't tested the coupling's effect on the formation energy against measurement, and it can differ much between functionals and between programs.", "The hull is built from a list of measured and predicted phases of these elements, in the same method. Most of those were relaxed by a learned potential and then loosely by DFT, which in a few left the potential's cell as it was.", "In our tests the cohesive energies of Th to Cm missed by up to 1 eV per atom.", "A label such as Br1 counts that element's sites, in the structure's order.", "The formation energy is relative to bcc Na, α-Np and solid Br₂.", "A partly filled 5f shell has several states in r²SCAN, and a calculation can end in one that is up to 0.1 eV per atom above the lowest, with another gap and another ranking of the magnetic orders.", "The moments on neptunium are the spins alone, without the orbital moment, which opposes the spin and is usually as large or larger. The real moments on neptunium, and their order, may be quite different, or they may vanish.", "Neptunium has no stable isotope, so this crystal is radioactive.", "r²SCAN+rVV10 can choose the wrong magnetic order, or give one to a crystal that really has none."], "caution": "Some of these results are doubtful; see the notes after them.", "values": {"formation_energy_eV_per_atom": -1.688, "energy_above_hull_meV_per_atom": 18, "cohesive_energy_eV_per_atom": 3.47, "band_gap_eV": 1.06, "gap_is_direct": false, "least_direct_gap_eV": 1.08, "density_g_per_cm3": 4.32, "volume_Å3_per_atom": 32.53, "magnetic_order": "ferromagnetic", "kind_of_order_is_decided_in_this_method": false, "net_moment_μB_per_formula_unit": 3.0, "formation_energy_with_spin_orbit_eV_per_atom": -1.698, "band_gap_with_spin_orbit_eV": 1.48, "dimensions_of_bonding": 3, "is_polar": false, "nearest_neighbours_Å": {"Np–Br": 2.77, "Na–Br": 2.91}, "neighbours": {"Na": "6 Br (2 at 2.91, 2 at 2.92 and 2 at 2.93 Å) [NaBr₆ octahedron, angles 80 to 97°]", "Np": "6 Br at 2.77 Å [NpBr₆ octahedron, angles 85 to 95°]", "Br1": "1 Np at 2.77 Å and 2 Na at 2.93 Å", "Br2": "1 Np at 2.77 Å and 2 Na at 2.91 and 2.92 Å"}, "lowest_mixture_of_other_formulas": [{"formula": "NpBr4", "space_group": "I4_1/a", "share_of_atoms": 0.556, "formation_energy_eV_per_atom": -1.599, "structure_is_by_analogy": true}, {"formula": "NaBr", "space_group": "Fm-3m", "share_of_atoms": 0.444, "formation_energy_eV_per_atom": -1.8, "structure_is_from": "the Materials Project"}], "energy_above_that_mixture_meV_per_atom": 1}, "structure": {"cell": {"a": 6.755, "c": 12.831}, "sites": [["Na", "4e", 0, 0, 0.334], ["Np", "2a", 0, 0, 0], ["Br", "4f", 0.2895, 0.2895, 0], ["Br", "8j", 0.3042, 0.3042, 0.3405]], "relaxed_in": "r²SCAN+rVV10", "before_relaxation": {"source": "a calculated one from the Open Quantum Materials Database", "space_group": "P4_2/mnm", "cell": {"a": 6.909, "c": 12.964}, "sites": [["Na", "4e", 0, 0, 0.3342], ["Np", "2a", 0, 0, 0], ["Br", "4f", 0.2846, 0.2846, 0], ["Br", "8j", 0.3058, 0.3058, 0.3437]]}}, "notes_on_the_results": {"notes": ["Through its 6 Br, Na shares edges with 1 Na and 1 Np, and corners with 4 Na (Na–Br–Na 128°) and 4 Np. Through its 6 Br, Np shares edges with 2 Na, and corners with 8 Na.", "The crystal lies 18 meV per atom above another structure of this formula, one built by analogy in space group P-3m1. That structure has a formation energy of −1.706 eV per atom and 31.5 Å³ per atom, and is listed with 27 atoms in its primitive cell. On its own mesh of k-points, that structure's gap is 1.5 eV in r²SCAN+rVV10 (a full calculation may find another magnetic order, and a gap that differs by about 1 eV).", "The magnetic order is undecided, since the lowest states are too close to rank with confidence.", "A distortion to a lower symmetry shifts atoms by up to 0.02 Å, which is averaged out in the structure that is given.", "The band gap is indirect, from Γ to a point near k = (0.25, 0.25, 0). Both edges of the gap belong to the majority spin. The least direct gap within one spin lies at a point near k = (0.17, 0.17, 0). r²SCAN puts the filled 5f levels of neptunium too high and the empty ones too low, so the real gap may be much wider than r²SCAN's, as it was by 1.5 to 2 eV in our tests of three dioxides. Here k is in the reciprocal axes of the conventional cell."]}, "run_times": {"relaxation_and_ground_state": ["The learned potential PET-OMat, first guess at the structure, which DFT may not use (18 atoms): 9 s on 4 vCPUs (AMD EPYC).", "r²SCAN+rVV10 single point, 3 runs (18 atoms): from 56 s (36 k-points, light settings) to 2.3 min (16 k-points, spin-polarised) on 4 vCPUs (Intel Xeon), summing to 5.4 min.", "r²SCAN+rVV10 single point, 13 runs (spin-polarised): from 30 s (18 atoms, 54 k-points, light settings) to 3.4 min (36 atoms, 32 k-points, light settings) on 16 vCPUs (Intel Xeon), summing to 20 min.", "r²SCAN+rVV10 relaxation, 4 runs (spin-polarised): from 1.9 min (18 atoms, 36 k-points, 6 steps) to 4.8 min (36 atoms, 36 k-points, 5 steps) on 16 vCPUs (Intel Xeon), summing to 14 min.", "r²SCAN+rVV10 single point with band energies, 3 runs (18 atoms, spin-polarised): from 40 s (16 k-points, bands at 14 k-points) to 1.9 min (64 k-points, bands at 43 k-points) on 16 vCPUs (Intel Xeon), summing to 3.6 min.", "r²SCAN+rVV10+SOC single point with band energies, 2 runs (18 atoms, 16 k-points): 4.8 min (bands at 14 k-points) and 53 min (with a search for the band edges over many further k-points) on 16 vCPUs (Intel Xeon).", "Together these used 26 vCPU-hours."]}}